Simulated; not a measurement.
{"property": "capture of carriers at a defect's level", "host": "silicon", "formula": "Si", "space_group": "Fd-3m", "defect": "Rh on a site of Si", "symbol": "Rh_Si", "level": "(0/-1)", "series": ["Capture at the levels of Rh_Si in silicon", "Capture at the (0/-1) level of Rh_Si in silicon, alone and with a neighbouring defect", "Capture at the (0/-1) level of defects on a site of Si in silicon", "Capture at the (0/-1) level of Rh on a group-IV site, in several hosts"], "method": "Every value is calculated by DFT, and not measured, in our plane-wave PAW DFT code. Each is under its method's name: the screened hybrid HSE06; DD-r²SCAN, which is r²SCAN with a share of 1/ε∞ = 0.089 of unscreened exact exchange; the middle-range hybrid HISS; or plain r²SCAN, whose gap is too narrow. The cell has 216 sites, on r²SCAN's lattice, with a shifted 2×2×2 k-mesh and smooth cutoffs centred on 360 eV (HSE06 and HISS) and 450 eV (DD-r²SCAN and r²SCAN). Each charge's start came from a search of many sites, shapes and spins in r²SCAN and HSE06. HSE06 relaxed those starts. To find two states that a downhill path joins, one charge's structure is then given the other charge and relaxed. Each method relaxed both states at those spins, and followed each along the line through the minima, with closed shells kept unpolarised. Lower electronic states were searched for at both minima's structures, and not at the other points. The points take a looser SCF tolerance than the default, which moved a test's energy by under 0.2 meV. Where the carrier leaves its orbital on the defect, the difference of the two curves is extended as a straight line. Levels have Kumagai and Oba's correction (Phys. Rev. B 89, 195205), and count from that method's own band edges. Cross-sections follow Alkauskas, Yan and Van de Walle (Phys. Rev. B 90, 075202), on each method's anharmonic curves. All take HSE06's electron–phonon coupling with the bands within 26 meV of the edge, uncorrected for the cell's charge, and a point charge's Sommerfeld factor at HSE06's harmonic mean mass. That analysis is by our own code. There is no spin–orbit coupling, dispersion term, vibrational entropy or narrowing of the gap by vibrations.", "lab_check": {"result": "This kind missed most of the marks that were set before it was compared with measurements. Only its levels passed. The figures are HSE06's, mostly for Si, Ge and GaN, and no gate oxide or silicon nitride was checked.", "levels": "Passed in HSE06 and DD-r²SCAN, and missed in the other two. 55 of 57 were found, and missed by 0.13 eV on average (10% of the gap), and by up to 0.67. DD-r²SCAN's missed by 0.13, HISS's by 0.18 and r²SCAN's by 0.28. Differences within a host missed by 0.14 eV, which is 90% of their mean size, though those over 0.2 eV had the right sign in 93% of pairs. The only three in oxides (Ga₂O₃ and ZnO) were all about 0.4 eV too shallow (34 to 71% of their depth). HSE06's gaps of GaN and AlN are 8% too narrow, and the other hybrids' 5 to 16% too wide. Oxides' gaps may be further off.", "relaxation_energies": "Missed. 20 were too large by 0.17 eV on average (53% of the measured mean), as an offset and not a factor, and the other hybrids' were larger still. In GaN about 0.07 eV of that comes from how the measured ones are defined. Changes within a host were good to 28%, and those over 0.1 eV had the right sign in 96% of pairs. Ten phonon energies were 37% too low, largely as they leave out the ions beyond the cell.", "light": "Missed. All 16 energies were too low, by 0.45 eV on average (17%; DD-r²SCAN's missed by 12% and HISS's by 11%) and by up to 1.3 in ZnO, though changes over 0.2 eV within a host all had the right sign. Ten widths in GaN were within 11% on average, but their order was unreliable.", "cross_sections": "Missed badly. 30 of 44 got a value. The 16 that release under three times their relaxation energy were off by a median factor of 10, and by up to 10⁵. The other 14 were off by a median factor of about 6,000, and by up to 10¹⁰ or more, nearly all too low, as were all 7 at attractive centres.", "barriers": "Missed. The cross-sections' own had a value for only 11, which missed by 0.02 eV on average, or as much as their size. Of the 16 classical barriers on the curves, 8 were under 0.1 eV, and the rest were 0.12 to 2.3 eV. So a high barrier or a small cross-section here doesn't show that the real capture is slow."}, "known_error": "A random sample, of 69 levels of 25 defects, was repeated in HSE06 in a cell about twice as large, at one k-point. In gaps over 2 eV the levels moved by 0.3% of the gap on average, the relaxation energies by 1.5% of their mean and the barriers by 5% of theirs. In narrower gaps those were 1.3%, 7% and 27%, the last mostly in a few cases. Cross-sections typically moved under twofold, but at worst by over 10⁵ (in Ge). By the later, fuller set of those repeats, about one in nine distances between the minima, and one in seven Huang–Rhys factors, moved by 10% or more. Searching 26 crossings in all coordinates changed their barriers by about 20% of their mean, and lowered 5 by over 0.1 eV. In a small cell, VASP's HSE06 repeated 172 sums of the two relaxation energies to 0.3% of their mean in the wider gaps, and to 0.5% in the narrower. In one more it ended in another electronic state, and was 55% higher. A barrier that rests on an extended curve is rough. Searching 47 defects again, with three times the random moves, found a state that was over 0.1 eV lower at 5 of their 154 stable charges (3%), all in oxides.", "definitions": "Q is the mass-weighted distance along the straight line from the higher charge's minimum (x = 0) to the lower's (x = 1). A charge's relaxation energy is its energy at the other's structure above its own minimum. Its phonon energy is from the cell's curvature along Q about that minimum, and its Huang–Rhys factor counts the phonons in its relaxation. A barrier on the curves is the least classical energy at which the two states meet, with the carrier at its band's edge. Tunnelling or a crossing off the line can make a real activation energy far lower, and a repulsive centre's field adds to it. Marcus's is (released − λ)²/4λ, for the mean relaxation energy λ, where the two are within twofold. A capture is inverted if it releases more than the final charge's relaxation energy. Light's energies are vertical ones, between the level and that band's edge. They're given where they lie in the gap and both charges keep the carrier on the defect, and don't show that it glows. A width is at half height, for a Gaussian. It takes one vibration along the line for all those in the cell, and so is narrower than they would give wherever soft and stiff ones both take part. A cross-section is for direct capture by many phonons alone, into one final structure, and is the coefficient over √(3kT/m), with the density-of-states mass. It leaves out capture through excited or hydrogen-like states, other vibrations, Auger capture and light, so a real one can be far larger. The carrier is taken to be in its band, though many oxides trap holes by themselves. A host's atom between the sites, with an empty site beside it, has sometimes just swung aside by about 1 Å, with its bonds whole. A small v is a vacancy.", "notes_with_values_in_HSE06_unless_they_name_another_method": ["Some of these results are doubtful; see the notes after them."], "band_gap_eV": {"HSE06": 1.14, "DD-r²SCAN": 1.15, "HISS": 1.42, "r²SCAN": 0.77}, "level_above_valence_band_eV": {"HSE06": 0.88, "DD-r²SCAN": 0.91, "HISS": 1.08, "r²SCAN": 0.74}, "distance_between_the_minima_u½Å": {"HSE06": 2.36, "DD-r²SCAN": 2.28, "HISS": 2.3, "r²SCAN": 2.23}, "longest_move_of_an_atom_Å": {"HSE06": 0.15, "DD-r²SCAN": 0.14, "HISS": 0.14, "r²SCAN": 0.14}, "states": [{"charge": 0, "net_spin_μB": 1, "structure_in_HSE06": "One Rh lies on a 4-fold site of Si, with 4 Si at 2.31 to 2.32 Å.", "relaxation_energy_eV": {"HSE06": 0.19, "DD-r²SCAN": 0.18, "HISS": 0.21, "r²SCAN": 0.16}, "phonon_energy_meV": {"HSE06": 17, "DD-r²SCAN": 17, "HISS": 18, "r²SCAN": 17}, "Huang_Rhys_factor": {"HSE06": 11.0, "DD-r²SCAN": 11.0, "HISS": 11.0, "r²SCAN": 9.9}}, {"charge": -1, "net_spin_μB": 0, "structure_in_HSE06": "One Rh lies 0.30 Å from a 4-fold site of Si, with 4 Si at 2.29 Å.", "relaxation_energy_eV": {"HSE06": 0.19, "DD-r²SCAN": 0.18, "HISS": 0.2, "r²SCAN": 0.15}, "phonon_energy_meV": {"HSE06": 17, "DD-r²SCAN": 18, "HISS": 19, "r²SCAN": 17}, "Huang_Rhys_factor": {"HSE06": 11.0, "DD-r²SCAN": 10.0, "HISS": 11.0, "r²SCAN": 8.8}}], "electron_capture": {"reaction": "Rh_Si(0) + e⁻ → Rh_Si(-1)", "centre": "neutral", "energy_released_eV": {"HSE06": 0.26, "DD-r²SCAN": 0.24, "HISS": 0.35, "r²SCAN": 0.04}, "barrier_rests_on_an_extended_curve_in": "HSE06, DD-r²SCAN and HISS", "barrier_on_the_curves_eV": {"HSE06": 0.01, "DD-r²SCAN": 0.01, "HISS": 0.03, "r²SCAN": 0.02}, "Marcus's_barrier_eV": {"HSE06": 0.01, "DD-r²SCAN": 0.0, "HISS": 0.03, "r²SCAN": 0.02}, "emitted_light_eV": {"HSE06": 0.07, "DD-r²SCAN": 0.06, "HISS": 0.15}, "absorbed_light_that_frees_the_carrier_eV": {"HSE06": 0.45, "DD-r²SCAN": 0.42, "HISS": 0.55, "r²SCAN": 0.2}, "direct_multiphonon_cross_section_at_300_K_cm²": {"HSE06": 2.3e-15, "DD-r²SCAN": 2.2e-15, "HISS": 1.2e-15, "r²SCAN": 3.4e-16}, "its_range_among_the_hybrids_in_decades": 0.3, "in_HSE06": {"coupling_eV_per_u½Å": 0.0068, "coupling_taken_at": "Rh_Si(-1)", "Sommerfeld_factor_at_300_K": 1.0, "coefficient_at_300_K_cm³_per_s": 4.8e-08, "cross_section_cm²": {"150 K": 3.4e-15, "450 K": 1.7e-15}, "its_activation_energy_near_300_K_eV": -0.02}}, "hole_capture": {"reaction": "Rh_Si(-1) + h⁺ → Rh_Si(0)", "centre": "attractive", "energy_released_eV": {"HSE06": 0.88, "DD-r²SCAN": 0.91, "HISS": 1.08, "r²SCAN": 0.74}, "barrier_rests_on_an_extended_curve_in": "HSE06, DD-r²SCAN, HISS and r²SCAN", "barrier_on_the_curves_eV": {"HSE06": "0.8 to over 2.5, by where the extension begins", "DD-r²SCAN": "0.9 to over 2.5, by where the extension begins", "HISS": "1.1 to over 2.5, by where the extension begins", "r²SCAN": 0.6}, "Marcus's_barrier_eV": {"HSE06": 0.63, "DD-r²SCAN": 0.74, "HISS": 0.94, "r²SCAN": 0.55}, "emitted_light_eV": {"HSE06": 0.69, "DD-r²SCAN": 0.73, "HISS": 0.87, "r²SCAN": 0.57}, "its_width_at_0_K_eV": {"HSE06": 0.13, "DD-r²SCAN": 0.13, "HISS": 0.14, "r²SCAN": 0.12}, "absorbed_light_that_frees_the_carrier_eV": {"HSE06": 1.07, "DD-r²SCAN": 1.09, "HISS": 1.28}, "doubts_on_the_cross_section": "An attractive centre often captures much faster through its hydrogen-like states.", "direct_multiphonon_cross_section_at_300_K_cm²": {"r²SCAN": 1.3e-20}, "in_HSE06": {"coupling_eV_per_u½Å": 0.018, "coupling_taken_at": "Rh_Si(0)", "Sommerfeld_factor_at_300_K": 6.9}}, "agreement_between_methods": {"the_level_lies": {"in the gap's upper half": "HSE06, DD-r²SCAN, HISS and r²SCAN"}, "the_electron's_capture_is": {"inverted": "HSE06, DD-r²SCAN and HISS", "not inverted": "r²SCAN"}, "the_hole's_capture_is": {"inverted": "HSE06, DD-r²SCAN, HISS and r²SCAN"}, "range_of_λ_among_the_hybrids_as_percent_of_its_mean": 13}, "atoms_in_HSE06": {"orbital_that_takes_the_carrier": "By Löwdin's projections at x = 0.5 and one k-point, which can make like atoms differ, it has 23% on Si3 (mostly p), 19% on Si4 (mostly p) and 15% on Rh1 (mostly d), and 7% on the half of the atoms that is furthest from the defect.", "bonds_and_near_distances_that_change_most_Å_from_0_to_-1": ["Si6–Si3 2.324 → 2.287", "Si5–Si4 2.324 → 2.287", "Si4–Rh1 2.319 → 2.290", "Si3–Rh1 2.318 → 2.290", "Si8–Si6 2.343 → 2.317", "Si7–Si5 2.343 → 2.317"], "columns": "atom | place at x = 0, in Å from the defect's middle | move to x = 1, in Å | moments at x = 0 and 1, in μB", "nearest_atoms": ["Rh1 | 0.00 0.00 0.00 | -0.15 0.00 0.00 | 0.23 0.00", "Si1 | 1.44 -1.27 -1.27 | -0.07 0.07 0.07 | 0.03 0.00", "Si2 | 1.44 1.28 1.27 | -0.07 -0.07 -0.07 | 0.03 0.00", "Si3 | -1.14 1.43 -1.43 | 0.08 0.06 -0.06 | 0.13 0.00", "Si4 | -1.14 -1.43 1.43 | 0.09 -0.06 0.06 | 0.13 0.00", "Si5 | 0.17 -2.79 2.78 | 0.00 -0.07 0.07 | 0.04 0.00", "Si6 | 0.17 2.79 -2.79 | 0.00 0.07 -0.07 | 0.04 0.00", "Si7 | -1.22 -4.12 4.12 | 0.00 -0.04 0.04 | 0.03 0.00", "Si8 | -1.22 4.12 -4.12 | 0.00 0.04 -0.04 | 0.03 0.00"]}, "curves_in_HSE06": {"columns": "x | Q in u½Å | the cell's energy in eV above its own minimum, of Rh_Si(0) | of Rh_Si(-1). Brackets mark a point that the curve leaves out, as one charge's electrons are changing their state there or before it, and a dash one that wasn't obtained.", "points": ["-3.81 | -8.98 | (2.124) | –", "-1.77 | -4.17 | (0.357) | (0.788)", "-0.85 | -2.02 | 0.141 | (0.585)", "0.00 | 0.00 | 0.000 | 0.188", "0.25 | 0.59 | 0.012 | 0.108", "0.50 | 1.18 | 0.048 | 0.049", "0.75 | 1.77 | 0.108 | 0.013", "1.00 | 2.36 | 0.191 | 0.000", "1.84 | 4.35 | 0.634 | 0.154", "2.64 | 6.24 | (1.272) | 0.619", "3.43 | 8.10 | (2.103) | 1.410", "4.25 | 10.03 | – | 2.597"]}, "host_crystal": {"primitive_cell_Å": ["0.0000 2.7221 -2.7221", "-2.7221 -2.7221 0.0000", "0.0000 2.7221 2.7221"], "supercell_matrix": [[-3, -6, -3], [-3, 0, 3], [-3, 0, -3]], "nearest_image_Å": 16.3, "means_over_directions_in_HSE06": {"optical_permittivity": 11.22, "static_permittivity": 11.2}, "masses_of_one_band_and_valley_in_HSE06": {"electron": {"density_of_states": 0.32, "harmonic_mean": 0.26}, "hole": {"density_of_states": 0.57, "harmonic_mean": 0.22}}}, "notes_on_the_results": {"notes_with_values_in_HSE06_unless_they_name_another_method": ["In HSE06, DD-r²SCAN and HISS the range of the hole's barrier includes an extension from a point at which two orbitals seem to mix, which tends to be too high."]}, "run_times": ["HSE06 relaxation and search for lower electronic states in our DFT code, 3 runs (216 atoms): 40 to 71 s each on one H200.", "HSE06 in our DFT code: both charges' relaxations, the points of both curves, and the searches for lower electronic states (216 atoms): 553 s on one H200.", "HSE06 relaxation of the perfect supercell, and band edges in the primitive cell, in our DFT code (216 atoms): 15 s on one H200.", "HSE06 electron–phonon couplings with the band edges in our DFT code (216 atoms): 326 s on one H200.", "DD-r²SCAN in our DFT code: both charges' relaxations, the points of both curves, and the searches for lower electronic states (216 atoms): 880 s on one H200.", "DD-r²SCAN relaxation of the perfect supercell, and band edges in the primitive cell, in our DFT code (216 atoms): 22 s on one H200.", "HISS in our DFT code: both charges' relaxations, the points of both curves, and the searches for lower electronic states (216 atoms): 531 s on one H200.", "HISS relaxation of the perfect supercell, and band edges in the primitive cell, in our DFT code (216 atoms): 27 s on one H200.", "r²SCAN in our DFT code: both charges' relaxations, the points of both curves, and the searches for lower electronic states (216 atoms): 3,884 s on 32 vCPUs (AMD EPYC).", "r²SCAN relaxation of the perfect supercell, and band edges in the primitive cell, in our DFT code (216 atoms): 46 s on 32 vCPUs (AMD EPYC)."]}